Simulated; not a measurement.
{"material": "amorphous SiO₂/largely crystalline HfO₂ with an oxide layer of 50% Sm and 50% Sr", "family": "dipole layers between amorphous silica and largely crystalline hafnia", "design": {"dopant": "Sm", "codopant": "Sr", "share": 50}, "added_cations_1e14_per_cm2": {"Sm": 3.63, "Sr": 3.63}, "method": "Learned potentials made this structure. NEP89 quenched the two films, and PET-MAD relaxed them, and then, with every mass set to 25 u, melted the middle of the stack at 5000 K, held it at 3200 K for 4.5 ps, cooled it to 1400 K in 9 ps and then to 100 K, and relaxed it. r²SCAN in our DFT code at 500 eV (PAW, Γ point, dipole correction) then relaxed it for up to 12 steps, towards 0.12 eV/Å. Atoms tagged 0 stayed where the potentials put them, and those tagged 2 moved as one body. The undoped stacks' and crystalline oxides' values were calculated beforehand in our DFT code, with the same PAW files. A threshold shift is the vacuum step of a blank, which is the same stack with a layer of HfO₂, less this stack's. The learned potential is poor for open 4f shells, so it melted Y in place of Sm, and only the DFT relaxation tells the two apart. There Sm is trivalent, with its 4f electrons held in the core, so their levels are left out of the gap.", "check_against_measurements": "This method missed its check: for six elements, differences between mean shifts were 0.32 V off, where 0.25 was allowed and predicting no change gives 0.44. That supports a large change's direction, and not its size. The other quantities are unchecked. No measured shift was compared for Sm. Measured with Sr alone, in other stacks: the most negative of five caps of unknown dose (Kirsch et al., Applied Physics Letters, 2008), whose shifts were 0.25 to 0.6 V in size (Sivasubramani et al., VLSI Symposium 2007).", "limits": "There is no silicon channel, gate metal or fixed charge, and the layer was put at the interface by hand. The potentials have no explicit long-range electrostatics. PET-MAD's energies favour large dipoles more than r²SCAN's do, so it probably exaggerates differences between layers. The slab's free faces can set its gap. The melt's height is fixed by an assumed volume for each oxide, which the added thickness mostly repeats.", "note": "This is one small glass. Its step scatters from glass to glass by 0.6 to 1.2 V, depending on the layer, so only the mean of many is a prediction. A state's shares are as our DFT code divides it among the atoms, and another division would give other shares.", "caution": "Some of these results are doubtful; see the notes after them.", "zero_of_the_shifts": "The blank only adds HfO₂ to HfO₂, which should shift nothing, yet its vacuum step lies 0.26 ± 0.05 V from that of the stack with no layer, for an unknown cause. So the zero of these shifts is unsure by about that much, and those from the blank were mostly more negative than the measured ones.", "threshold_shift_of_all_cells_V": {"mean": -0.923, "standard_error": 0.067, "cells": 128, "mean_from_the_stack_with_no_layer": -0.659}, "r2SCAN": {"vacuum_step_hafnia_less_silica_eV": -0.664, "slab_gap_eV": 3.925, "highest_filled_state_shares": {"O": 0.94, "Si": 0.01, "Hf": 0.02, "Sm": 0.03, "Sr": 0.0}, "lowest_empty_state_shares": {"O": 0.51, "Si": 0.0, "Hf": 0.47, "Sm": 0.01, "Sr": 0.0}, "threshold_shift_V": -1.011, "largest_force_left_eV_per_angstrom": 0.387, "dopants": {"Sm": {"effective_coordination_number": 5.54, "oxygen_bond_angstrom": 2.343, "share_of_its_oxygens_on_Si": 0.67, "share_of_its_oxygens_on_Hf": 0.48}, "Sr": {"effective_coordination_number": 5.07, "oxygen_bond_angstrom": 2.518, "share_of_its_oxygens_on_Si": 0.68, "share_of_its_oxygens_on_Hf": 0.41}}, "Si_O_Si_bridges": 38, "oxygens_on_one_Si": 20, "O_O_bonds": 0}, "structure_from_the_learned_potentials": {"cell_angstrom": [10.5, 10.5, 30.0], "elements": "O O O Si O O O Si Si Si O O O O Si O O O O O O O O O O Si Si O O O Si Si O Si O O Si O O O Si Si Si O Si O O Si O O O O O O O O Si O Si O O Si Si O Si O Si Si O Si O O O Hf O O Hf O O Hf O O O Hf O O Hf Hf Hf O O Hf Hf O O O Hf Hf O O O O O O O Hf O Hf Hf Hf O O O O O O O Hf O O Hf O O Hf O Hf O O O Hf Hf O Hf O O O O O O O O Hf Hf O O Sm O O O O Sr O Sm Sr O Sr O Sm O Sr O Sm", "tags": "100111011010110110000010100110101110001000001010011100100010110000110111221221111112122221112211212222122111121212221111221121111111212112222121111111111111111111", "positions_angstrom": [[6.104, 9.322, 12.593], [8.244, 7.063, 5.485], [1.873, 1.411, 7.304], [10.479, 4.122, 17.201], [2.673, 9.771, 13.435], [2.168, 6.185, 10.468], [1.326, 9.439, 7.573], [6.792, 6.319, 10.986], [10.01, 2.682, 9.972], [7.905, 9.722, 8.78], [6.721, 2.722, 13.109], [9.821, 8.393, 6.763], [5.256, 6.662, 11.098], [0.936, 2.889, 10.673], [4.308, 3.884, 6.693], [8.705, 9.869, 12.128], [5.707, 3.255, 10.563], [9.495, 9.501, 9.11], [7.973, 9.884, 5.57], [5.726, 4.216, 5.97], [7.394, 2.097, 5.837], [3.8, 10.243, 7.798], [1.759, 4.373, 12.752], [7.485, 3.846, 7.886], [7.386, 5.983, 9.496], [7.238, 3.66, 6.274], [0.405, 1.994, 7.053], [2.681, 1.783, 12.419], [7.231, 5.004, 11.853], [1.698, 5.361, 8.04], [3.901, 6.563, 18.455], [2.68, 9.256, 8.421], [4.901, 4.448, 12.988], [1.819, 0.669, 13.328], [9.177, 1.715, 10.984], [7.784, 0.582, 7.899], [1.443, 4.853, 6.51], [3.001, 4.612, 5.999], [1.285, 4.778, 16.491], [8.394, 4.509, 5.495], [8.338, 4.94, 8.744], [3.43, 1.327, 7.694], [1.965, 6.646, 8.979], [0.536, 7.417, 9.036], [7.358, 9.125, 11.656], [4.382, 4.26, 8.297], [9.323, 4.186, 9.826], [0.031, 8.687, 8.166], [7.431, 8.528, 7.742], [2.545, 9.645, 9.957], [1.495, 7.361, 12.835], [4.541, 7.363, 19.781], [0.649, 3.451, 6.417], [0.347, 5.81, 5.706], [7.005, 9.712, 10.125], [4.195, 2.248, 6.606], [9.213, 5.822, 6.021], [9.158, 5.789, 7.648], [6.125, 3.793, 12.105], [9.852, 1.128, 6.173], [7.273, 7.036, 21.575], [2.12, 3.212, 11.737], [8.248, 0.815, 6.346], [3.086, 7.684, 8.36], [8.273, 8.459, 6.326], [10.147, 2.132, 8.449], [2.305, 8.173, 13.943], [4.353, 3.363, 9.661], [3.798, 1.894, 9.166], [9.473, 0.776, 12.312], [10.305, 2.663, 16.556], [3.767, 7.471, 14.013], [9.253, 1.114, 22.239], [5.33, 9.95, 22.94], [2.034, 6.383, 20.942], [4.056, 2.808, 24.138], [5.529, 6.271, 22.627], [0.963, 2.522, 20.777], [9.642, 7.961, 21.877], [1.987, 4.328, 20.341], [9.162, 1.412, 13.751], [2.499, 7.453, 18.382], [0.543, 0.393, 12.389], [2.949, 7.833, 23.884], [4.896, 1.66, 18.268], [1.161, 4.484, 22.445], [5.423, 2.737, 22.597], [7.883, 1.071, 23.776], [0.492, 6.48, 22.427], [1.48, 8.181, 15.359], [9.224, 5.127, 17.034], [5.833, 0.952, 16.678], [2.709, 4.486, 23.747], [3.51, 9.788, 24.332], [9.02, 3.818, 21.94], [8.563, 2.268, 19.489], [0.091, 2.682, 22.704], [7.546, 0.779, 20.307], [6.129, 8.219, 23.429], [6.978, 6.058, 24.125], [3.916, 4.391, 22.102], [6.444, 4.456, 22.22], [3.549, 5.016, 18.893], [8.843, 9.592, 23.738], [1.255, 8.428, 22.975], [7.101, 5.996, 17.273], [7.015, 0.055, 18.441], [5.486, 9.11, 18.949], [9.056, 4.117, 19.939], [8.104, 7.692, 23.299], [4.914, 9.656, 16.944], [9.252, 2.74, 24.257], [6.126, 4.268, 17.628], [1.578, 2.816, 24.31], [1.68, 6.242, 24.188], [1.233, 0.825, 22.769], [2.02, 1.362, 18.02], [8.707, 7.372, 20.065], [7.172, 7.919, 18.617], [3.533, 9.86, 19.448], [10.341, 9.921, 22.176], [3.983, 7.861, 22.226], [6.094, 2.626, 20.538], [5.094, 3.38, 19.073], [6.267, 0.128, 24.515], [2.687, 8.232, 20.443], [5.925, 9.726, 20.777], [0.384, 4.138, 18.835], [4.466, 2.178, 15.687], [2.345, 1.061, 19.89], [9.007, 1.278, 15.689], [8.842, 9.75, 20.446], [8.015, 4.384, 23.623], [9.95, 10.357, 16.797], [6.546, 1.009, 22.211], [1.307, 9.778, 20.599], [6.682, 5.732, 15.377], [6.777, 2.823, 24.106], [9.408, 6.117, 23.635], [3.933, 1.011, 22.262], [4.134, 6.099, 24.146], [8.466, 9.228, 17.432], [2.809, 1.207, 23.908], [7.328, 2.289, 16.074], [9.889, 7.924, 18.446], [2.297, 2.613, 16.194], [7.467, 10.248, 15.884], [7.809, 7.535, 11.511], [1.571, 1.19, 14.822], [5.044, 6.795, 17.354], [4.272, 10.38, 11.254], [8.441, 7.619, 16.252], [6.002, 3.726, 14.958], [5.985, 8.115, 14.806], [7.867, 5.544, 19.296], [10.46, 6.28, 11.507], [3.296, 2.844, 20.034], [0.089, 6.944, 16.61], [3.297, 3.833, 10.781], [2.38, 9.676, 16.999], [10.029, 5.853, 20.668], [3.447, 5.996, 12.247]]}, "structure_after_r2SCAN": {"cell_angstrom": [10.5, 10.5, 30.0], "elements": "O O O Si O O O Si Si Si O O O O Si O O O O O O O O O O Si Si O O O Si Si O Si O O Si O O O Si Si Si O Si O O Si O O O O O O O O Si O Si O O Si Si O Si O Si Si O Si O O O Hf O O Hf O O Hf O O O Hf O O Hf Hf Hf O O Hf Hf O O O Hf Hf O O O O O O O Hf O Hf Hf Hf O O O O O O O Hf O O Hf O O Hf O Hf O O O Hf Hf O Hf O O O O O O O O Hf Hf O O Sm O O O O Sr O Sm Sr O Sr O Sm O Sr O Sm", "tags": "100111011010110110000010100110101110001000001010011100100010110000110111221221111112122221112211212222122111121212221111221121111111212112222121111111111111111111", "positions_angstrom": [[6.002, 9.457, 12.506], [8.244, 7.063, 5.485], [1.873, 1.411, 7.304], [10.323, 4.669, 16.902], [2.72, 9.807, 13.234], [2.047, 6.174, 10.48], [1.326, 9.439, 7.573], [6.757, 6.393, 10.924], [10.0, 2.71, 9.961], [7.905, 9.722, 8.78], [6.756, 2.846, 13.122], [9.821, 8.393, 6.763], [5.228, 6.778, 10.929], [0.843, 3.02, 10.797], [4.308, 3.884, 6.693], [8.622, 9.944, 12.181], [5.694, 3.241, 10.537], [9.495, 9.501, 9.11], [7.973, 9.884, 5.57], [5.726, 4.216, 5.97], [7.394, 2.097, 5.837], [3.8, 10.243, 7.798], [1.993, 4.115, 13.045], [7.485, 3.846, 7.886], [7.421, 6.033, 9.471], [7.238, 3.66, 6.274], [0.405, 1.994, 7.053], [2.71, 1.693, 12.157], [7.187, 5.087, 11.801], [1.698, 5.361, 8.04], [3.674, 7.301, 18.17], [2.68, 9.256, 8.421], [4.89, 4.538, 12.824], [1.823, 0.66, 13.118], [9.15, 1.656, 10.844], [7.784, 0.582, 7.899], [1.443, 4.853, 6.51], [3.001, 4.612, 5.999], [1.034, 5.402, 16.084], [8.394, 4.509, 5.495], [8.338, 4.94, 8.744], [3.43, 1.327, 7.694], [1.965, 6.646, 8.979], [0.536, 7.417, 9.036], [7.293, 9.211, 11.648], [4.382, 4.26, 8.297], [9.295, 4.194, 9.825], [0.031, 8.687, 8.166], [7.431, 8.528, 7.742], [2.501, 9.64, 9.948], [1.384, 7.43, 12.84], [4.271, 8.172, 19.463], [0.649, 3.451, 6.417], [0.347, 5.81, 5.706], [6.989, 9.771, 10.102], [4.195, 2.248, 6.606], [9.213, 5.822, 6.021], [9.158, 5.789, 7.648], [6.138, 3.819, 12.055], [9.852, 1.128, 6.173], [6.977, 7.821, 21.289], [2.158, 3.196, 11.736], [8.248, 0.815, 6.346], [3.086, 7.684, 8.36], [8.273, 8.459, 6.326], [10.147, 2.132, 8.449], [2.233, 8.308, 13.876], [4.337, 3.372, 9.658], [3.798, 1.894, 9.166], [9.476, 0.819, 12.219], [10.159, 3.252, 16.147], [3.655, 7.551, 14.014], [8.985, 1.917, 21.932], [5.061, 10.754, 22.633], [1.773, 7.18, 20.636], [3.787, 3.611, 23.831], [5.26, 7.075, 22.321], [0.742, 3.333, 20.478], [9.372, 8.744, 21.584], [1.85, 5.08, 20.1], [9.281, 1.696, 13.53], [2.237, 8.137, 18.05], [0.517, 0.313, 12.241], [2.68, 8.637, 23.577], [4.811, 2.21, 18.074], [0.893, 5.287, 22.138], [5.154, 3.541, 22.29], [7.614, 1.875, 23.469], [0.223, 7.284, 22.12], [1.401, 8.623, 15.216], [8.992, 5.599, 16.927], [5.686, 1.573, 16.417], [2.44, 5.29, 23.44], [3.241, 10.592, 24.026], [8.751, 4.603, 21.601], [8.404, 3.013, 19.183], [-0.178, 3.486, 22.398], [7.323, 1.589, 20.017], [5.86, 9.023, 23.122], [6.709, 6.862, 23.818], [3.647, 5.194, 21.795], [6.175, 5.26, 21.914], [3.369, 5.763, 18.655], [8.574, 10.396, 23.431], [0.986, 9.232, 22.668], [6.896, 6.71, 17.085], [6.859, 0.737, 18.172], [5.227, 9.928, 18.704], [8.905, 4.878, 19.564], [7.836, 8.496, 22.992], [4.697, 10.31, 16.649], [8.983, 3.544, 23.95], [5.915, 4.921, 17.282], [1.31, 3.62, 24.003], [1.411, 7.046, 23.882], [0.964, 1.628, 22.462], [1.843, 2.191, 17.608], [8.413, 8.091, 19.836], [6.896, 8.641, 18.374], [3.242, 10.619, 19.097], [10.072, 10.725, 21.869], [3.714, 8.664, 21.919], [5.903, 3.46, 20.213], [4.858, 4.022, 18.718], [5.998, 0.932, 24.208], [2.404, 9.028, 20.144], [5.648, 10.525, 20.511], [0.312, 4.872, 18.507], [4.351, 2.828, 15.478], [2.057, 1.853, 19.469], [8.856, 1.79, 15.435], [8.579, 10.549, 20.208], [7.747, 5.188, 23.316], [9.812, 10.951, 16.566], [6.278, 1.813, 21.904], [1.033, 10.579, 20.277], [6.589, 6.473, 15.15], [6.508, 3.627, 23.799], [9.139, 6.92, 23.328], [3.664, 1.815, 21.955], [3.866, 6.903, 23.84], [8.288, 9.869, 17.248], [2.54, 2.011, 23.601], [7.254, 2.845, 15.961], [9.678, 8.69, 18.349], [2.108, 3.348, 15.367], [7.309, 10.813, 15.632], [7.744, 7.628, 11.475], [1.604, 1.328, 14.553], [4.832, 7.446, 17.072], [4.31, 10.467, 11.079], [8.302, 8.19, 16.176], [6.001, 4.378, 14.884], [5.68, 8.719, 14.797], [7.59, 6.263, 19.064], [10.291, 6.687, 11.398], [3.104, 3.548, 19.735], [0.017, 7.526, 16.608], [3.242, 3.877, 10.723], [2.107, 10.459, 16.663], [9.782, 6.614, 20.354], [3.45, 6.129, 12.213]]}, "notes_on_the_results": {"known_limit": "Where our DFT code holds a lanthanide's 4f shell in the core, it uses pslibrary's PAW files with an added f projector. That projector was set by agreement with VASP, so a repeat in VASP isn't wholly independent. "}, "run_times": ["melt and quench of 2 cells with the learned potential PET-MAD, 64 runs (162 atoms): 2,085 to 5,682 s each on 4 vCPUs (AMD EPYC, Intel Xeon).", "r²SCAN relaxation in our DFT code, 128 runs (162 atoms): 158 to 825 s each on 16 vCPUs (AMD EPYC, Intel Xeon).", "HSE06 single point in our DFT code, 4 runs (162 atoms): 717 to 1,024 s each on 16 vCPUs (Intel Xeon)."]}